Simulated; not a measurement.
{"formula": "Zr4Zn2In5", "space_group": "P2/m", "property": "orbital make-up of the electronic states", "method": {"name": "r²SCAN, with Löwdin's projections of the states", "program": "our DFT code", "known_error": "In our tests on 61 crystals, our DFT code and VASP agreed within 0.05 eV on a centre and 1 point on a share nine times in ten, but another choice of orbitals often changes a share by 10 to 60% of itself, and typically moves a centre by 0.1 eV, or by 0.3 for an early metal's d and 0.7 for a metal's p."}, "notes": ["Our DFT code projects the states on free atoms' orbitals, made orthogonal by Löwdin's method, and our own script averages over energy, so counts and shares are approximate.", "A shell's centre is the mean energy of the middle 80% of its filled states, over all its element's atoms, and its marks are the means around their 10% and 90% points. Its count includes its share of the bonds, so a formally empty shell has one too.", "In our tests against measurement (in arXiv:1505.05245 and arXiv:2007.11150), r²SCAN put the d states of Zn and Cd 1.6 to 3.2 eV too high.", "Energies are from the Fermi level, and states are counted down to −17 eV. A shell may have gaps between its marks, so its centre is a mean and needn't be a level. Weight in a distant band can pull a mark far out, and the centre too.", "Densities of states are of both spins, and are converged to about 5%, except beside narrow peaks and in dips. Those at the Fermi level are averaged over about 0.1 eV, so beside a steep edge they take in its tail.", "The rest of the states lies in shells that aren't named, such as most elements' outer s, or in no orbital, as between the atoms. Most metals' empty p shells aren't projected on, so their neighbours' counts and shares take in part of that weight.", "These states are calculated without spin–orbit coupling, which would split In 5p."], "structure": {"cell": {"a": 7.482, "b": 3.221, "c": 9.551, "beta": 94.85}, "sites": [["Zr", "2m", 0.2461, 0, 0.557], ["Zr", "2m", 0.3322, 0, 0.1271], ["Zn", "2n", 0.4377, 0.5, 0.3709], ["In", "1b", 0, 0.5, 0], ["In", "2n", 0.0615, 0.5, 0.3099], ["In", "2n", 0.3197, 0.5, 0.8397]], "relaxed_in": "r²SCAN", "starting_structure": "a calculated one, made by putting other elements into a structure from the Materials Project or the Crystallography Open Database and relaxing it with the learned potential PET-OMat"}, "values": {"filled_shells": {"Zr 4d": {"electrons_per_atom": 3.3, "centre_eV": -1.69, "lower_mark_eV": -5.2, "upper_mark_eV": -0.4}, "Zn 3d": {"electrons_per_atom": 9.9, "centre_eV": -7.4, "lower_mark_eV": -7.7, "upper_mark_eV": -7.1}, "In 5s": {"electrons_per_atom": 1.1, "centre_eV": -6.0, "lower_mark_eV": -8.5, "upper_mark_eV": -2.7}, "In 5p": {"electrons_per_atom": 2.3, "centre_eV": -2.88, "lower_mark_eV": -6.9, "upper_mark_eV": -0.7}}, "states_at_the_fermi_level_per_eV_per_atom": 0.28, "mean_states_per_eV_per_atom_in_ranges_from_the_fermi_level": {"−1.5 to 0 eV": 0.7, "−0.3 to 0 eV": 0.4, "0 to 0.3 eV": 0.26, "0 to 1.5 eV": 0.51}, "shares_at_the_fermi_level_percent": {"Zr 4d": 70, "In 5p": 21, "In 5s": 1, "Zn 3d": 1, "the rest": 7}, "states_at_the_fermi_level_per_eV_per_atom_of_its_element": {"Zr 4d": 0.54, "Zn 3d": 0.011, "In 5s": 0.007, "In 5p": 0.13}}, "ground_state": {"method": "r²SCAN", "program": "our DFT code", "energy_above_hull_meV_per_atom": 13, "magnetic_order": "none"}, "notes_on_the_results": {"notes": ["Within 1.5 eV of the Fermi level the density of states, per eV and atom and averaged over about 0.1 eV, is highest (0.95) at −0.75 eV. It stays above half of that from −2.53 to −0.23 eV, which reaches beyond those 1.5 eV. Within 1.5 eV of the Fermi level it is lowest (0.24) at +0.05 eV."]}, "run_times": {"this_property": ["Our DFT code, r²SCAN single point with density of states (11 atoms, 220 k-points, 1,260-point k-mesh for the density of states): 39 s on 16 vCPUs (AMD EPYC)."]}}